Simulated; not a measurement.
{"formula": "TiNi2Cu", "space_group": "Pmmn", "property": "orbital make-up of the electronic states", "method": {"name": "r²SCAN, with Löwdin's projections of the states", "program": "our DFT code", "known_error": "In our tests on 61 crystals, our DFT code and VASP agreed within 0.05 eV on a centre and 1 point on a share nine times in ten, but another choice of orbitals often changes a share by 10 to 60% of itself, and typically moves a centre by 0.1 eV, or by 0.3 for an early metal's d and 0.7 for a metal's p."}, "notes": ["Our DFT code projects the states on free atoms' orbitals, made orthogonal by Löwdin's method, and our own script averages over energy, so counts and shares are approximate.", "A shell's centre is the mean energy of the middle 80% of its filled states, over all its element's atoms, and its marks are the means around their 10% and 90% points. Its count includes its share of the bonds, so a formally empty shell has one too.", "Energies are from the Fermi level, and states are counted down to −12 eV, or −17 for Ti 3d. A shell may have gaps between its marks, so its centre is a mean and needn't be a level. Weight in a distant band can pull a mark far out, and the centre too.", "Densities of states are of both spins, and are converged to about 5%, except beside narrow peaks and in dips. Those at the Fermi level are averaged over about 0.1 eV, so beside a steep edge they take in its tail.", "The rest of the states lies in shells that aren't named, such as most elements' outer s, or in no orbital, as between the atoms. Most metals' empty p shells aren't projected on, so their neighbours' counts and shares take in part of that weight.", "The remaining notes are on the crystal's structure and ground state.", "A real form can lie above another if it is made at high pressure or temperature. DFT can also misrank two forms, as r²SCAN puts rutile above anatase, and hcp Co above bcc."], "structure": {"origin_choice": 2, "cell": {"a": 4.19, "b": 5.14, "c": 4.382}, "sites": [["Ti", "2a", 0.25, 0.25, 0.1694], ["Ni", "4e", 0.25, 0.0012, 0.6737], ["Cu", "2b", 0.25, 0.75, 0.1918]], "relaxed_in": "r²SCAN", "starting_structure": "a calculated one from the Materials Project"}, "values": {"filled_shells": {"Ti 3d": {"electrons_per_atom": 3.0, "centre_eV": -2.42, "lower_mark_eV": -4.7, "upper_mark_eV": -0.4}, "Ni 3d": {"electrons_per_atom": 8.9, "centre_eV": -2.05, "lower_mark_eV": -3.8, "upper_mark_eV": -0.9}, "Cu 3d": {"electrons_per_atom": 9.7, "centre_eV": -3.45, "lower_mark_eV": -4.4, "upper_mark_eV": -1.7}}, "states_at_the_fermi_level_per_eV_per_atom": 0.51, "mean_states_per_eV_per_atom_in_ranges_from_the_fermi_level": {"−1.5 to 0 eV": 1.32, "−0.3 to 0 eV": 0.6, "0 to 0.3 eV": 0.44, "0 to 1.5 eV": 0.58}, "shares_at_the_fermi_level_percent": {"Ti 3d": 37, "Ni 3d": 35, "Cu 3d": 6, "the rest": 22}, "states_at_the_fermi_level_per_eV_per_atom_of_its_element": {"Ti 3d": 0.75, "Ni 3d": 0.36, "Cu 3d": 0.13}}, "ground_state": {"method": "r²SCAN", "program": "our DFT code", "energy_above_hull_meV_per_atom": 23, "magnetic_order": "none"}, "notes_on_the_results": {"notes": ["Within 1.5 eV of the Fermi level the density of states, per eV and atom and averaged over about 0.1 eV, is highest (2.48) at −1.25 eV. It stays above half of that from −2.78 to −0.78 eV. Within 1.5 eV of the Fermi level it is lowest (0.37) at +1.30 eV.", "The remaining notes are on the crystal's structure and ground state.", "Another structure of this formula, one from the Materials Project in space group I4/mmm, lies 14 meV per atom below the crystal."]}, "run_times": {"this_property": ["Our DFT code, r²SCAN single point with density of states (8 atoms, 504 k-points, 3,120-point k-mesh for the density of states): 18 s on 16 vCPUs (AMD EPYC)."]}}